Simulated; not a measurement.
{"formula": "VCoSn", "space_group": "F-43m", "property": "large polarons", "method": {"name": "r²SCAN, by Fröhlich's model and Feynman's solution of it, from the band masses, the Born charges and the vibrations at Γ", "program": "dft", "known_error": "In our tests on six simple semiconductors and halides, the electrons' coupling lay within 20% of the value that follows from measurements in five (listed by Devreese, arXiv:cond-mat/0004497) and was half of it in CuCl (whose measured phonon we took from memory), and holes, edges of d or f bands and compounds of Pb, Bi or Po weren't tested."}, "notes": ["Spin–orbit coupling is left out. Where an edge is made of the levels of Sn, other than s levels, it can change that carrier's mass severalfold, and the other values change with the mass.", "Masses are in electron masses, at the polar phonons' energy from each band edge, and α is the Fröhlich coupling. The model leaves out short-range forces, which can trap a carrier whatever its α.", "The remaining notes are on the crystal's structure and ground state.", "r²SCAN puts the magnetic metals Cr, Fe and Co too low in energy beside many of their compounds, so one that has been made can seem unstable, most of all where that element is among its competing phases.", "In an intermetallic compound, boride, carbide or silicide of a transition metal, the gap in r²SCAN can be too wide as well as too narrow."], "caution": "Some of these results are doubtful; see the notes after them.", "structure": {"cell": {"a": 5.762}, "sites": [["V", "4a", 0, 0, 0], ["Co", "4c", 0.25, 0.25, 0.25], ["Sn", "4b", 0.5, 0.5, 0.5]], "relaxed_in": "r²SCAN", "starting_structure": "a calculated one from the Alexandria database"}, "values": {"electron_frohlich_coupling": 0.191, "electron_polaron_binding_meV": 7.7, "electron_polaron_mass_m_e": 0.52, "hole_frohlich_coupling": 0.318, "hole_polaron_binding_meV": 13, "hole_polaron_mass_m_e": 1.7, "mean_longitudinal_polar_phonon_meV": 40}, "ground_state": {"method": "r²SCAN", "program": "dft", "energy_above_hull_meV_per_atom": 11, "magnetic_order": "none"}, "notes_on_the_results": {"notes": ["ε∞ is 27.53 and ε₀ is 44.4, and 1/ε∞ − 1/ε₀, as a mean over directions, is 0.0138. The longitudinal polar modes that screen most lie at about 41 meV.", "Electrons, at X: the conductivity mass is 0.50, and α uses ⟨√m⟩² = 0.57. Summed over the polar modes, α is 0.19, and with a mean phonon of 40 meV the length √(ħ/2mω) is 12.9 Å. The polaron is bound by 7.7 meV, and its mass is 0.52. With the band's anisotropy, the coupling is taken to add to the polaron's mass as α = 0.22 would in a round band. By direction and band, the masses run from about 0.35 to 2.0 or more, so one mass stands for them only roughly.", "Holes, at L: the conductivity mass is 1.6, and α uses ⟨√m⟩² = 1.6, over 2 bands. Summed over the polar modes, α is 0.32, and with a mean phonon of 40 meV the length √(ħ/2mω) is 7.7 Å. The polaron is bound by 12.9 meV, and its mass is 1.7. Another valley at W, 0.07 eV further from the gap, is left out.", "With so narrow a calculated gap, ε∞ and a light band's mass can be far off, and the polarons' values with them."]}, "run_times": {"this_property": ["r²SCAN DFPT Γ-point phonons, permittivity and Born charges with their ground state (3 atoms, 8×8×8 k-mesh, further k-points of its own for the field's response): 20 s on 4 vCPUs (AMD EPYC).", "r²SCAN single point with band energies, 5 runs (3 atoms, 8×8×8 k-mesh): from 3 s (bands at 13 k-points) to 6 s (bands at 35 k-points) on 4 vCPUs (AMD EPYC), summing to 23 s.", "Together these used 2.9 vCPU-minutes."]}}